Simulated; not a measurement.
{"formula": "SrAgF4", "space_group": "I4/mcm", "property": "band gap", "method": {"name": "HSE06, without phonons or spin–orbit coupling", "program": "dft", "known_error": "We have no test on such magnets, and in our tests on 44 magnetic insulators of 3d metals HSE06 missed the measured gap by 0.7 eV on average."}, "notes": ["Whether the gap is direct is judged in the zone of the magnetic cell, which is twice as large as the crystal's primitive cell and folds its bands.", "The remaining notes are on the crystal's structure and ground state.", "r²SCAN can choose the wrong magnetic order, or give one to a crystal that really has none."], "structure": {"cell": {"a": 5.756, "c": 11.136}, "sites": [["Ag", "4d", 0, 0.5, 0], ["Sr", "4a", 0, 0, 0.25], ["F", "16l", 0.1873, 0.6873, 0.129]], "relaxed_in": "r²SCAN", "starting_structure": "a calculated one, made by putting other elements into a structure from the Materials Project or the Crystallography Open Database and relaxing it with the learned potential PET-OMat"}, "values": {"band_gap_eV": 3.16, "gap_type": "indirect", "least_direct_gap_eV": 3.21, "sizes_of_the_largest_moments_within_atomic_spheres_μB": {"Ag": 0.62}}, "ground_state": {"method": "r²SCAN", "program": "dft", "energy_above_hull_meV_per_atom": 0, "band_gap_eV": 1.39, "magnetic_order": "antiferromagnetic"}, "run_times": {"this_property": ["HSE06 single point with band energies (24 atoms, 18 k-points, bands at 5 k-points, spin-polarised): 36 s on 16 vCPUs (AMD EPYC)."]}}